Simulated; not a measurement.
{"formula": "GaP", "space_group": "F-43m", "property": "the gap and the moments in a hybrid functional", "method": {"name": "a hybrid functional, starting from the crystal as relaxed in r²SCAN", "program": "dft", "settings": {"hybrid": "B3LYP"}, "run_in": "B3LYP", "as_run": ["The DFT code calculated the crystal as relaxed in r²SCAN, with no atom moved, in B3LYP, which has 20% exact exchange at every range, with parameters fitted to molecules."], "in_general": "Bands and any moments are made self-consistent in the hybrid from the ground state's magnetic order, with atoms held and without spin–orbit coupling. The less a crystal screens, the more exact exchange it needs. In our tests against 125 nonmagnetic solids' measured gaps, HSE06 was mostly nearer where PBE0 gave under 5 eV, which averaged 0.5 too wide. PBE0 was nearer above. Beyond 6.5 eV both fell short. The DFT code gives the levels and the moments, and our own scripts find the band edges among them."}, "notes": ["The DFT code calculated the crystal as relaxed in r²SCAN, with no atom moved, in B3LYP, which has 20% exact exchange at every range, with parameters fitted to molecules."], "values": {"band_gap_by_B3LYP_in_eV": 2.81}, "structure": {"cell": {"a": 5.451}, "sites": [["Ga", "4a", 0, 0, 0], ["P", "4c", 0.25, 0.25, 0.25]], "relaxed_in": "r²SCAN", "starting_structure": "a measured one from the Crystallography Open Database"}, "notes_on_the_results": {"notes": ["Band gap (B3LYP): 2.81 eV, indirect, from Γ to a point near k = (0.85, 0, 0). The least direct gap is 2.99 eV, at Γ. r²SCAN's own gap is 1.84 eV, and its least direct gap is 2.36 eV. Here k is in the reciprocal axes of the conventional cell."]}, "run_times": {"this_calculation": ["B3LYP single point with band energies (2 atoms, 6×6×6 k-mesh, bands at 2 k-points): 29 s on 16 vCPUs (Intel Xeon)."]}}